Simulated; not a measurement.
{"series": "Hyperfine couplings: added H atoms in amorphous In–Ga–Zn oxide (In:Ga:Zn = 2:1:2)", "what_changes": "the site", "about": "These values are gathered from the members' own records, and the series may have further members that aren't given here. A pair of members is compared in the methods that have both. The methods disagree on it if two put it in opposite orders, each by more than any stated margin, and it's otherwise too close to tell if one is within that margin. Signs are counted likewise. A percentage is null where the mean size is within the margin. Agreement between methods doesn't show that they're right.", "quantities": [{"quantity": "the standard deviation of the whole ESR pattern at charge 0 (with a neutral H atom or a hole on O), in mT", "methods_and_checks": ["Plane-wave PAW DFT in VASP 6.6.1, with the potentials In_d, Ga_d_GW, Zn, O and H, at 450 eV, in a periodic amorphous cell of about 72 metal atoms, made self-consistent at the one k-point (¼, ¼, ¼). Each run begins with a rough one in PBEsol, which in a charged cell gives a BRMIX warning, as it starts from neutral atoms. Every run is a single point at a structure that r²SCAN relaxed in our DFT code, in a cell that a learned potential had quenched. A defect's structure is a minimum from a search about one site. It needn't be the lowest there, nor its charge the stable one. The cell has one defect for about 100 O, and a uniform background cancels any charge. Its O are matched to the perfect film's by the least movement, which also names any vacant site, and a distance from the defect is from the nearest of that site and its H. r²SCAN and LAK are meta-GGAs, and HSE06 is a screened hybrid. A hyperfine coupling, as ESR or ENDOR sees it, is between the cell's one unpaired electron and a nucleus, with the atoms at rest, scalar relativity and no spin–orbit coupling. It has an isotropic (Fermi contact) part and a dipolar one, and its principal values include both. The core's polarisation is included for O, and left out for the metals. The nuclear g-factors are 5.586 for ¹H, −0.758 for ¹⁷O, 1.231 for ¹¹⁵In, 1.344 for ⁶⁹Ga and 0.350 for ⁶⁷Zn, from PySCF's table. An atom's spin is that within its own sphere, so the atoms' spins add up to less than one, and H's small sphere holds only about 37% of a neutral H atom's. The spread is the share of the atoms over which the spin lies, by the participation ratio of their spins' sizes. The pattern's standard deviation is that in field of all the ESR lines together, resolved splittings included, from the couplings of all the cell's In, Ga and H, taken as those isotopes, over all directions, at a g of 2 and in a much greater field. It isn't one line's width, and where one nucleus gives most of it, ESR may see separate lines. In, Ga and Zn count as bonded to O within 2.65, 2.35 and 2.5 Å, and to H within 2.45, 2.2 and 2.25, and H to O within 1.3. Such a form is almost never the stable one, and many sites have none. Of about 2,100, 99% lay over the mean of the two neighbouring charges in HSE06, and a neutral H atom by 1.7 to 3.2 eV. In eight small radicals in r²SCAN, each element's largest principal values were on average within 3% of those of PySCF with all electrons. In another, whose spin lies in a p orbital of O, r²SCAN's isotropic part there was 50% too large, and HSE06's 4%. At a Zn with spin in its d shell, the core's term that is left out can exceed the isotropic coupling. In six defects' cells in r²SCAN, four k-points moved the largest isotropic coupling by at most 3%, though in three the gap closed, so a larger cell, which wasn't tried, might not hold the electron so. LAK's and HSE06's values are at r²SCAN's structure, and would differ at their own. No second code has repeated a film. Against the largest principal values at ten nuclei, of interstitial Zn in ZnSe, H in CaF₂, muonium in MgO and the radicals ZnH, GaO and InO, HSE06's median miss was 5%, with eight within 30%, which passes our bars of 15% and three quarters. r²SCAN's was 5%, and LAK's 6%. But the only Ga and In among them, in GaO and InO, were 46 and 68% too small in HSE06, 30 and 44% in r²SCAN, and 10 and 12% in LAK. We found no measured coupling of a vacancy, or in a film."], "members": [{"member": "cell 1, site 73", "note": "Its form relaxes to another structure in HSE06, and ionises.", "r²SCAN": 16.7, "LAK": 16.6, "HSE06": 18.4}, {"member": "cell 1, site 81", "note": "Its form relaxes to another structure in HSE06, and ionises."}, {"member": "cell 6, site 78", "note": "Its form relaxes to another structure in HSE06, and ionises."}, {"member": "cell 7, site 105", "note": "Its form relaxes to another structure in HSE06, and ionises."}, {"member": "cell 7, site 113", "note": "Its form relaxes to another structure in HSE06, and ionises.", "r²SCAN": 15.7, "LAK": 15.5, "HSE06": 17.7}, {"member": "cell 7, site 159", "note": "Its form relaxes to another structure in HSE06, and ionises."}]}, {"quantity": "¹H's isotropic coupling at an H that isn't a hydroxyl's at charge 0 (with a neutral H atom or a hole on O), in MHz", "methods_and_checks": ["Plane-wave PAW DFT in VASP 6.6.1, with the potentials In_d, Ga_d_GW, Zn, O and H, at 450 eV, in a periodic amorphous cell of about 72 metal atoms, made self-consistent at the one k-point (¼, ¼, ¼). Each run begins with a rough one in PBEsol, which in a charged cell gives a BRMIX warning, as it starts from neutral atoms. Every run is a single point at a structure that r²SCAN relaxed in our DFT code, in a cell that a learned potential had quenched. A defect's structure is a minimum from a search about one site. It needn't be the lowest there, nor its charge the stable one. The cell has one defect for about 100 O, and a uniform background cancels any charge. Its O are matched to the perfect film's by the least movement, which also names any vacant site, and a distance from the defect is from the nearest of that site and its H. r²SCAN and LAK are meta-GGAs, and HSE06 is a screened hybrid. A hyperfine coupling, as ESR or ENDOR sees it, is between the cell's one unpaired electron and a nucleus, with the atoms at rest, scalar relativity and no spin–orbit coupling. It has an isotropic (Fermi contact) part and a dipolar one, and its principal values include both. The core's polarisation is included for O, and left out for the metals. The nuclear g-factors are 5.586 for ¹H, −0.758 for ¹⁷O, 1.231 for ¹¹⁵In, 1.344 for ⁶⁹Ga and 0.350 for ⁶⁷Zn, from PySCF's table. An atom's spin is that within its own sphere, so the atoms' spins add up to less than one, and H's small sphere holds only about 37% of a neutral H atom's. The spread is the share of the atoms over which the spin lies, by the participation ratio of their spins' sizes. The pattern's standard deviation is that in field of all the ESR lines together, resolved splittings included, from the couplings of all the cell's In, Ga and H, taken as those isotopes, over all directions, at a g of 2 and in a much greater field. It isn't one line's width, and where one nucleus gives most of it, ESR may see separate lines. In, Ga and Zn count as bonded to O within 2.65, 2.35 and 2.5 Å, and to H within 2.45, 2.2 and 2.25, and H to O within 1.3. Such a form is almost never the stable one, and many sites have none. Of about 2,100, 99% lay over the mean of the two neighbouring charges in HSE06, and a neutral H atom by 1.7 to 3.2 eV. In eight small radicals in r²SCAN, each element's largest principal values were on average within 3% of those of PySCF with all electrons. In another, whose spin lies in a p orbital of O, r²SCAN's isotropic part there was 50% too large, and HSE06's 4%. At a Zn with spin in its d shell, the core's term that is left out can exceed the isotropic coupling. In six defects' cells in r²SCAN, four k-points moved the largest isotropic coupling by at most 3%, though in three the gap closed, so a larger cell, which wasn't tried, might not hold the electron so. LAK's and HSE06's values are at r²SCAN's structure, and would differ at their own. No second code has repeated a film. Against the largest principal values at ten nuclei, of interstitial Zn in ZnSe, H in CaF₂, muonium in MgO and the radicals ZnH, GaO and InO, HSE06's median miss was 5%, with eight within 30%, which passes our bars of 15% and three quarters. r²SCAN's was 5%, and LAK's 6%. But the only Ga and In among them, in GaO and InO, were 46 and 68% too small in HSE06, 30 and 44% in r²SCAN, and 10 and 12% in LAK. We found no measured coupling of a vacancy, or in a film."], "members": [{"note": "Its form relaxes to another structure in HSE06, and ionises.", "r²SCAN": 749.0, "LAK": 743.0, "HSE06": 866.0}, {"note": "Its form relaxes to another structure in HSE06, and ionises."}, {"note": "Its form relaxes to another structure in HSE06, and ionises."}, {"note": "Its form relaxes to another structure in HSE06, and ionises."}, {"note": "Its form relaxes to another structure in HSE06, and ionises.", "r²SCAN": 770.0, "LAK": 759.0, "HSE06": 866.0}, {"note": "Its form relaxes to another structure in HSE06, and ionises."}]}, {"quantity": "⁶⁷Zn's isotropic coupling at the metal with the most spin at charge 0 (with a neutral H atom or a hole on O), in MHz", "methods_and_checks": ["Plane-wave PAW DFT in VASP 6.6.1, with the potentials In_d, Ga_d_GW, Zn, O and H, at 450 eV, in a periodic amorphous cell of about 72 metal atoms, made self-consistent at the one k-point (¼, ¼, ¼). Each run begins with a rough one in PBEsol, which in a charged cell gives a BRMIX warning, as it starts from neutral atoms. Every run is a single point at a structure that r²SCAN relaxed in our DFT code, in a cell that a learned potential had quenched. A defect's structure is a minimum from a search about one site. It needn't be the lowest there, nor its charge the stable one. The cell has one defect for about 100 O, and a uniform background cancels any charge. Its O are matched to the perfect film's by the least movement, which also names any vacant site, and a distance from the defect is from the nearest of that site and its H. r²SCAN and LAK are meta-GGAs, and HSE06 is a screened hybrid. A hyperfine coupling, as ESR or ENDOR sees it, is between the cell's one unpaired electron and a nucleus, with the atoms at rest, scalar relativity and no spin–orbit coupling. It has an isotropic (Fermi contact) part and a dipolar one, and its principal values include both. The core's polarisation is included for O, and left out for the metals. The nuclear g-factors are 5.586 for ¹H, −0.758 for ¹⁷O, 1.231 for ¹¹⁵In, 1.344 for ⁶⁹Ga and 0.350 for ⁶⁷Zn, from PySCF's table. An atom's spin is that within its own sphere, so the atoms' spins add up to less than one, and H's small sphere holds only about 37% of a neutral H atom's. The spread is the share of the atoms over which the spin lies, by the participation ratio of their spins' sizes. The pattern's standard deviation is that in field of all the ESR lines together, resolved splittings included, from the couplings of all the cell's In, Ga and H, taken as those isotopes, over all directions, at a g of 2 and in a much greater field. It isn't one line's width, and where one nucleus gives most of it, ESR may see separate lines. In, Ga and Zn count as bonded to O within 2.65, 2.35 and 2.5 Å, and to H within 2.45, 2.2 and 2.25, and H to O within 1.3. Such a form is almost never the stable one, and many sites have none. Of about 2,100, 99% lay over the mean of the two neighbouring charges in HSE06, and a neutral H atom by 1.7 to 3.2 eV. In eight small radicals in r²SCAN, each element's largest principal values were on average within 3% of those of PySCF with all electrons. In another, whose spin lies in a p orbital of O, r²SCAN's isotropic part there was 50% too large, and HSE06's 4%. At a Zn with spin in its d shell, the core's term that is left out can exceed the isotropic coupling. In six defects' cells in r²SCAN, four k-points moved the largest isotropic coupling by at most 3%, though in three the gap closed, so a larger cell, which wasn't tried, might not hold the electron so. LAK's and HSE06's values are at r²SCAN's structure, and would differ at their own. No second code has repeated a film. Against the largest principal values at ten nuclei, of interstitial Zn in ZnSe, H in CaF₂, muonium in MgO and the radicals ZnH, GaO and InO, HSE06's median miss was 5%, with eight within 30%, which passes our bars of 15% and three quarters. r²SCAN's was 5%, and LAK's 6%. But the only Ga and In among them, in GaO and InO, were 46 and 68% too small in HSE06, 30 and 44% in r²SCAN, and 10 and 12% in LAK. We found no measured coupling of a vacancy, or in a film."], "members": [{"member": "cell 1, site 73, Zn 63 (4 O and 1 H)", "note": "Its form relaxes to another structure in HSE06, and ionises.", "r²SCAN": -55.0, "LAK": -56.0, "HSE06": -58.0}, {"member": "cell 1, site 81, Zn 60 (4 O and 1 H)", "note": "Its form relaxes to another structure in HSE06, and ionises."}, {"member": "cell 6, site 78, Zn 49 (4 O and 1 H)", "note": "Its form relaxes to another structure in HSE06, and ionises.", "HSE06": 4.0}, {"note": "Its form relaxes to another structure in HSE06, and ionises."}, {"member": "cell 7, site 113, Zn 66 (4 O and 1 H)", "note": "Its form relaxes to another structure in HSE06, and ionises.", "r²SCAN": -11.0, "HSE06": -9.0}, {"note": "Its form relaxes to another structure in HSE06, and ionises.", "r²SCAN": -8.0, "HSE06": 1.0}]}]}